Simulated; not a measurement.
{"formula": "Zr2CuAl", "space_group": "P4/mmm", "property": "plasma frequency and Fermi velocity", "method": {"name": "r²SCAN", "program": "The DFT code and BoltzTraP2 26.3.1", "known_error": "In our tests on 28 metals, its plasma frequencies missed the measured ones by 13% in the median and were mostly too high, most of all in the magnets Fe and FeSn, at 1.7 and 2.6 times the measured."}, "notes": ["BoltzTraP2 interpolated the bands from 654 irreducible k-points. The sums over the Fermi surface are at 300 K, without spin–orbit coupling. The plasma frequency is Drude's, unscreened. All electrons are taken to have one mean free path λ, which isn't calculated. Correlations that make electrons heavier are left out."], "structure": {"cell": {"a": 3.057, "c": 7.73}, "sites": [["Zr", "2g", 0, 0, 0.2369], ["Cu", "1c", 0.5, 0.5, 0], ["Al", "1d", 0.5, 0.5, 0.5]], "relaxed_in": "r²SCAN", "starting_structure": "a calculated one from the Alexandria database"}, "values": {"plasma_frequency_eV": 4.03, "rms_fermi_velocity_1e5_m_per_s": 4.56, "resistivity_times_mean_free_path_1e-16_ohm_m2": 14.7, "lowest_plasma_frequency_eV": 3.25, "highest_plasma_frequency_eV": 4.37, "resistivity_times_mean_free_path_along_best_axis_1e-16_ohm_m2": 11.5, "resistivity_times_mean_free_path_along_worst_axis_1e-16_ohm_m2": 32.8}, "ground_state": {"method": "r²SCAN", "program": "dft", "energy_above_hull_meV_per_atom": 64, "magnetic_order": "none"}, "notes_on_the_results": {"notes": ["The plasma frequency is 4.37 eV in the ab plane and 3.25 along c, with a root mean square of 4.03. On their own k-mesh, these sums have 0.54 states per eV and atom at the Fermi level.", "The resistivity times λ is 11.5 × 10⁻¹⁶ Ω m² in the ab plane and 32.8 along c, with a harmonic mean of 14.7."]}, "run_times": {"this_property": ["r²SCAN single point with band energies, 5 runs (4 atoms, 588 k-points): from 9 s (bands at 320 k-points) to 13 s (bands at 654 k-points) on 4 vCPUs (AMD EPYC), summing to 53 s.", "BoltzTraP2, band interpolation and Boltzmann transport, 3 runs (4 atoms, 4 bands): from 5 s (105 irreducible k-points) to 8 s (654 irreducible k-points) on 4 vCPUs (AMD EPYC), summing to 18 s.", "Together these used 4.7 vCPU-minutes."]}}